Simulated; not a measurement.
{"step": "Si• + H₂O → Si–OH + H", "site": "a dangling bond on Si, backed by three O", "place": "4.3 Å into the amorphous SiO₂ from interface 2, Si(110) under SiO₂", "stack": "SiO₂ on Si(110)", "series": ["a molecule that passivates one dangling bond and frees an H atom (at H127, a dangling bond on Si, backed by three O) in a stack of SiO₂ on Si(110), by the molecule", "the step X• + H₂O → X–OH + H (X is the site's own atom), at the dangling bonds in a stack of SiO₂ on Si(110)", "X• + H₂O → X–OH + H (X is the site's own atom), at the dangling bond that H127 leaves in a stack of SiO₂ on Si(110), and in stacks of the same bonding, by the channel's share of Ge"], "model": "The clean cell has 231 atoms and is 10.9 × 11.5 Å in the plane. It repeats 19 Å of Si and 12 Å of amorphous SiO₂, with no vacuum. In the plane the Si has r²SCAN's lattice constant (a = 5.444 Å). The film is one small, fully bonded network of about 2.3 g/cm³, which stands in for the glass. The channel's atoms with one, two and three bonds to O number 10, 1 and 0 at interface 1, and 10, 0 and 0 at interface 2. The cell is one of 48 networks that were annealed by switching bonds under a model of springs, with six H atoms on chosen sorts of site. The learned potential PET-MAD relaxed the lowest, and r²SCAN chose among eight for a low energy, a clean gap, a small field in the channel and a usual density. The cell was aged until 47 anneals and pushes with PET-MAD proposed nothing that r²SCAN put 0.01 eV lower. r²SCAN then relaxed its atoms and its period. A real interface has many local structures, and this is only one.", "method": "Plane-wave PAW DFT in our DFT code, with waves that fade out about a cutoff of 510 eV and end at 561, the one k-point (¼, ¼, ¼) and 0.01 eV of Gaussian smearing. A model of springs sketched routes for this step, with its possible partners and the sides from which they meet. A learned potential followed those, and proposed 3 routes. The meta-GGA r²SCAN took a single point at each one's top, and relaxed the ends of each, with all atoms free in a fixed lattice. It ran a climbing-image nudged elastic band of five inner images on 1 of them. The screened hybrid HSE06 then relaxed that route's ends and band again. The values in the double range-separated hybrid HISS and the long-range corrected hybrid LC-ωPBE are single points on HSE06's structures. The values in r²SCAN+rVV10 and the GGA RPBE are single points on r²SCAN's structures. The periodic images of each stage's fitted dipole are removed by this study's own model of layered dielectrics. Every functional's start, top and end were solved with a search for lower electronic states. This is one step at one site of one model, and another mechanism can be lower. The energies have no vibrations, tunnelling or temperature.", "known_errors": "Against 10 measured activation energies of H₂'s reaction with dangling bonds and of the H's loss, with zero-point terms, HSE06 was 0.35 eV off on average (16% of their size). That missed our marks, but beat predicting no change between like cases. The others' mean misses were: HISS 0.36 eV (17%), r²SCAN 0.39 eV (18%). At the Si and Ge of a channel, its barriers counted from H₂ in the gas were on average 0.33 eV too low (21%), and its energies to free an H atom 0.48 eV too high (18%). Some of the measured barriers count from H₂ dissolved in the oxide, which could move that first error by 0.1 eV (6%) either way. Those are all in Si, SiGe, SiC or SiO₂, and no other material's, passivant's or step's energy was checked. In 162 cases drawn at random, a wider search from another seed found a top over 0.1 eV lower in r²SCAN for 11, by up to 1.05 eV (65% of its barrier). In 124 cases, VASP's r²SCAN barrier on the same structures differed by 0.01 eV on average (0.9%). A site alone was relaxed once from the clean stack's structure, with no search for lower forms. ", "notes": ["In HSE06 and r²SCAN the program warned that an end may lie above its minimum, which would make the barrier from it too low.", "In HSE06 the path from the end has to climb at least 1.43 eV out of a well past the top, which is more than its barrier. So no rate is given that way.", "In HSE06 the path passes a well of at least 1.43 eV, so it is more than one step, and only one of its tops was climbed.", "In HSE06 the path dips at least 1.30 eV under its start on that side of the top, so the barrier from that dip is higher.", "In r²SCAN the path from the start has to climb at least 1.03 eV out of a well past the top, which is more than its barrier. So no rate is given that way.", "In r²SCAN the path passes a well of at least 1.03 eV, so it is more than one step, and only one of its tops was climbed.", "In r²SCAN the path dips at least 0.76 eV under its end on that side of the top, so the barrier from that dip is higher.", "An H lies between its bonds at only one of HSE06's and r²SCAN's tops. So r²SCAN's zero-point terms may not suit the hybrids' barriers, and neither the hybrids' rates nor an isotope ratio is given."], "conventions": "The reaction energy is the end's less the start's. Each is this route's own local minimum, with the reactants or the products side by side, and their lowest form can lie well under it. Atoms keep their numbers in the clean stack, but for added ones and the site's own H, which follow those, and z runs across the layers. Each near atom is given in one periodic image, so a bond may cross the cell's edge. An IAO charge is an atom's charge in our DFT code's intrinsic atomic orbitals.", "bonds_in_HSE06": {"broken": ["O232–H234"], "formed": ["Si126–O232"]}, "barrier_eV": {"HSE06": 0.24, "HISS": 0.34, "LC-ωPBE": 0.38, "r²SCAN": 0.14, "r²SCAN+rVV10": 0.13, "RPBE": 0.04}, "reverse_barrier_eV": {"HSE06": 0.67, "HISS": 0.89, "LC-ωPBE": 0.9, "r²SCAN": 0.61, "r²SCAN+rVV10": 0.58, "RPBE": 0.28}, "reaction_energy_eV": {"HSE06": -0.43, "HISS": -0.55, "LC-ωPBE": -0.52, "r²SCAN": -0.47, "r²SCAN+rVV10": -0.45, "RPBE": -0.24}, "eV over the neutral dangling bond alone and H₂O in the gas": {"start": {"HSE06": 0.1, "HISS": 0.04, "LC-ωPBE": 0.1, "r²SCAN": -0.12, "r²SCAN+rVV10": -0.33, "RPBE": 0.58}, "top": {"HSE06": 0.35, "HISS": 0.38, "LC-ωPBE": 0.48, "r²SCAN": 0.01, "r²SCAN+rVV10": -0.2, "RPBE": 0.61}, "end": {"HSE06": -0.33, "HISS": -0.51, "LC-ωPBE": -0.42, "r²SCAN": -0.59, "r²SCAN+rVV10": -0.78, "RPBE": 0.33}}, "agreement_of_the_functionals": {"spread_of_the_barrier": "0.34 eV, or 142% of HSE06's barrier", "all_give_the_reaction_energy_one_sign": true}, "paths": {"HSE06": {"distance_along_it_angstrom": [0.0, 0.9, 1.82, 2.43, 3.24, 4.13, 5.03], "uncorrected_energy_eV": [0.0, 0.13, -1.3, -1.27, 0.24, -0.35, -0.43], "lengths_angstrom": {"Si126–O232": [2.96, 2.21, 1.74, 1.73, 1.66, 1.6, 1.6], "O232–H234": [0.96, 0.96, 0.97, 0.97, 1.31, 2.09, 2.5]}}, "r²SCAN": {"distance_along_it_angstrom": [0.0, 0.93, 1.85, 2.26, 3.21, 4.14, 5.03], "uncorrected_energy_eV": [0.0, 0.14, -1.22, -1.22, -0.19, -0.39, -0.47], "lengths_angstrom": {"Si126–O232": [2.95, 2.14, 1.74, 1.73, 1.73, 1.61, 1.6], "O232–H234": [0.96, 0.96, 0.98, 0.97, 1.16, 2.07, 2.49]}}}, "hydrogen's_vibrations_in_r²SCAN": {"moving_atoms_with_all_others_held": ["H234"], "harmonic_modes_per_cm": {"start": [314, 1107, 3732], "top": [428, 1115, 3688], "end": [336, 497, 658]}, "note": "The top's unstable mode needs atoms that are held here, so it isn't among these, and the top's zero-point term keeps a mode too many.", "zero_point_energy_to_add_eV": {"barrier": {"H": 0.005, "D": 0.003}, "reverse_barrier": {"H": 0.232, "D": 0.164}, "reaction_energy": {"H": -0.227, "D": -0.161}}}, "electrons_in_HSE06": {"gap of Si, eV": 1.13, "start": {"iao_charges": {"O232": -0.79, "H233": 0.39, "H234": 0.39, "Si126": 1.38}, "hirshfeld_spins": {"Si126": 0.59}, "localised orbitals over the valence edge of Si": [{"eV": -2.83, "spin": "down", "filling": 1.0, "largest_shares": {"O232": 0.66}}, {"eV": -0.1, "spin": "up", "filling": 1.0, "largest_shares": {"Si126": 0.55, "O208": 0.1, "O172": 0.1}}]}, "top": {"iao_charges": {"O232": -0.74, "H233": 0.41, "H234": 0.08, "Si126": 1.85}, "hirshfeld_spins": {"H234": 0.32, "O232": 0.14}, "localised orbitals over the valence edge of Si": [{"eV": 1.53, "spin": "up", "filling": 0.82, "largest_shares": {"H234": 0.48, "O232": 0.15}}]}, "end": {"iao_charges": {"O232": -0.85, "H233": 0.4, "H234": 0.02, "Si126": 1.84}, "hirshfeld_spins": {"H234": 0.66}, "localised orbitals over the valence edge of Si": [{"eV": -2.55, "spin": "up", "filling": 1.0, "largest_shares": {"H234": 0.53}}]}}, "ends_in_HSE06": {"start": [{"atom": "O232", "bonds_angstrom": {"H234": 0.958, "H233": 0.962}, "bond_angles_degrees": [104.8]}, {"atom": "H233", "bonds_angstrom": {"O232": 0.962}}, {"atom": "H234", "bonds_angstrom": {"O232": 0.958}}, {"atom": "Si126", "bonds_angstrom": {"O208": 1.622, "O204": 1.622, "O172": 1.631}, "bond_angles_degrees": [109.9, 110.3, 112.8]}], "end": [{"atom": "O232", "bonds_angstrom": {"H233": 0.965, "Si126": 1.602}, "bond_angles_degrees": [118.8]}, {"atom": "H233", "bonds_angstrom": {"O232": 0.965}}, {"atom": "H234", "bonds_angstrom": {}}, {"atom": "Si126", "bonds_angstrom": {"O208": 1.59, "O232": 1.602, "O172": 1.612, "O204": 1.626}, "bond_angles_degrees": [107.1, 107.5, 108.8, 109.7, 110.9, 112.6]}]}, "near_atoms_in_HSE06_angstrom": {"start": {"H234": [-1.05, 0.0, 0.56], "O232": [-0.16, -0.35, 0.67], "H233": [0.24, 0.22, 1.32], "O194": [0.12, -1.84, -1.64], "O206": [-1.61, 1.94, -0.39], "Si132": [0.76, -0.58, -2.37], "O180": [-0.35, 0.59, -2.38], "Si126": [-0.03, -3.01, 1.97], "O190": [2.1, -0.12, -1.63], "Si141": [-0.86, 2.01, -1.83], "O164": [1.25, 1.43, 2.29], "O204": [0.77, -3.16, 0.56], "Si139": [0.33, -3.27, -0.98], "O201": [3.2, 1.14, 0.39], "O220": [0.43, 2.97, -1.64], "O208": [-1.59, -2.66, 1.69], "Si138": [3.27, 0.89, -1.22], "Si149": [2.58, 2.06, 1.56], "O172": [0.63, -1.89, 2.95], "Si158": [-3.06, 2.45, 0.12], "O162": [-3.66, 1.32, 1.09], "O218": [-0.94, 1.5, 3.72], "O214": [2.15, 3.49, 0.94], "Si145": [0.58, 1.99, 3.66], "O183": [3.03, 2.32, -1.94], "Si143": [2.03, -2.01, 3.71], "Si147": [-2.86, -3.64, 1.86], "O199": [2.76, -3.41, 3.35], "O168": [1.19, 5.63, 2.23]}, "top, those over 0.1 Å from the start": {"H234": [0.0, 0.0, 0.0], "O232": [-0.19, -0.49, 1.2], "H233": [0.33, 0.17, 1.7], "O194": [0.07, -1.75, -1.69], "Si132": [0.76, -0.51, -2.45], "O180": [-0.33, 0.67, -2.54], "Si126": [-0.11, -2.09, 1.63], "O204": [0.69, -2.93, 0.51], "Si139": [0.3, -3.18, -1.04], "O172": [0.61, -2.15, 3.06], "Si143": [2.06, -2.17, 3.74], "O199": [2.82, -3.54, 3.35]}, "end, those over 0.1 Å from the start": {"H234": [0.7, 1.38, -0.06], "O232": [-0.36, -0.54, 1.14], "H233": [0.19, 0.16, 1.51], "O194": [0.07, -1.76, -1.68], "O180": [-0.3, 0.67, -2.45], "Si126": [-0.14, -2.05, 1.63], "O204": [0.68, -2.94, 0.55], "O220": [0.36, 3.1, -1.73], "O208": [-1.56, -2.73, 1.82], "O172": [0.61, -2.09, 3.05], "Si143": [2.05, -2.14, 3.72], "O199": [2.81, -3.51, 3.35]}}, "run_times": ["r²SCAN relaxation in our DFT code (231 atoms): 48 s on 16 vCPUs (AMD EPYC).", "r²SCAN single point with a search for lower states in our DFT code, 5 runs (230 to 233 atoms): 91 to 822 s each on 16 vCPUs (AMD EPYC, Intel Xeon).", "sketches of the reaction's routes from a model of springs: 4 s on 2 vCPUs (Intel Xeon).", "searches for saddles and their ends with a learned potential, and not DFT (233 atoms): 162 s on one shared H100.", "r²SCAN single point in our DFT code, 3 runs (233 atoms): 127 to 295 s each on 16 vCPUs (AMD EPYC, Intel Xeon).", "r²SCAN relaxation of a reaction's end in our DFT code, 9 runs (230 to 233 atoms): 91 to 363 s each on 16 vCPUs (AMD EPYC, Intel Xeon, Intel Xeon 6975P-C).", "r²SCAN elastic band in our DFT code (233 atoms): 7,973 s on 16 vCPUs (Intel Xeon 6975P-C).", "HSE06 relaxation in our DFT code (231 atoms): 241 s on 16 vCPUs (AMD EPYC).", "HSE06 single point with a search for lower states in our DFT code, 5 runs (230 to 233 atoms): 28 to 78 s each on one H100.", "HSE06 relaxation of a reaction's end in our DFT code, 2 runs (233 atoms): 839 to 1,058 s each on 16 vCPUs (Intel Xeon).", "HSE06 elastic band in our DFT code (233 atoms): 12,198 s on 32 vCPUs (AMD EPYC).", "HSE06 relaxation of a reaction's end in our DFT code (230 atoms): 20 s on one H200.", "HISS single point with a search for lower states in our DFT code, 4 runs (231 to 233 atoms): 44 to 109 s each on one H100.", "HISS single point with a search for lower states in our DFT code (230 atoms): 45 s on one H200.", "RPBE single point with a search for lower states in our DFT code, 5 runs (230 to 233 atoms): 56 to 836 s each on 16 vCPUs (AMD EPYC, Intel Xeon).", "r²SCAN+rVV10 single point with a search for lower states in our DFT code, 5 runs (230 to 233 atoms): 77 to 1,049 s each on 16 vCPUs (AMD EPYC, Intel Xeon).", "LC-ωPBE single point with a search for lower states in our DFT code, 4 runs (231 to 233 atoms): 63 to 69 s each on one H100.", "LC-ωPBE single point with a search for lower states in our DFT code (230 atoms): 64 s on one H200.", "r²SCAN displacements of hydrogen in our DFT code, 3 runs (233 atoms): 527 to 964 s each on 16 vCPUs (AMD EPYC 9755, Intel Xeon)."]}